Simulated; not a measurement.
{"formula": "MgIrZn2", "space_group": "I4/mmm", "property": "relaxed structure and formation energy", "method": {"name": "r²SCAN", "program": "our DFT code", "known_error": "On alloys and other crystals with few anions or none in our tests, it missed measured formation enthalpies by 0.05 eV per atom and volumes by 1.5% on average. Its competing phases and elements may have used any of our builds. Put on one zero, their energies agreed within 0.13 meV per atom in nine of ten, but about one magnetic run in fifty ended in another state."}, "notes": ["A learned potential took the relaxation's first steps, and DFT finished it. No distortion of lower symmetry was looked for, except any that an order of spins or orbitals brings, so the crystal may be unstable against one.", "The values with spin–orbit coupling rest on a further run, with no atom moved. All the others leave it out. In our tests on six compounds, our DFT code and VASP differed by 0.01 eV per atom on average in the coupling's effect on the formation energy.", "The hull is built from a list of measured and predicted phases of these elements, in the same method. Most of those were relaxed by a learned potential and then loosely by DFT, which in a few left the potential's cell as it was.", "In our tests the cohesive energies of 22 transition metals missed by 0.4 eV per atom on average, and a compound carries its elements' errors in proportion.", "The states at the Fermi level are averaged over about 0.1 eV.", "The formation energy is relative to hcp Mg, fcc Ir and hcp Zn."], "structure": {"cell": {"a": 3.803, "c": 7.905}, "sites": [["Mg", "2a", 0, 0, 0], ["Ir", "2b", 0, 0, 0.5], ["Zn", "4d", 0, 0.5, 0.25]], "relaxed_in": "r²SCAN", "before_relaxation": {"source": "a calculated one from the Alexandria database", "space_group": "I4/mmm", "cell": {"a": 3.813, "c": 8.126}, "sites": [["Mg", "2a", 0, 0, 0], ["Ir", "2b", 0, 0, 0.5], ["Zn", "4d", 0, 0.5, 0.25]]}}, "values": {"formation_energy_eV_per_atom": -0.335, "energy_above_hull_meV_per_atom": 30, "cohesive_energy_eV_per_atom": 3.28, "band_gap_eV": 0.0, "states_at_fermi_level_per_eV_per_atom": 0.34, "unenhanced_sommerfeld_coefficient_mJ_per_K2_per_mol_of_atoms": 0.79, "density_g_per_cm3": 10.09, "volume_Å3_per_atom": 14.29, "magnetic_order": "none", "formation_energy_with_spin_orbit_eV_per_atom": -0.322, "band_gap_with_spin_orbit_eV": 0.0, "states_at_fermi_level_with_spin_orbit_per_eV_per_atom": 0.35, "dimensions_of_bonding": 3, "is_polar": false, "nearest_neighbours_Å": {"Mg–Ir": 2.69, "Zn–Zn": 2.69}, "neighbours": {"Mg": "4 Ir at 2.69 Å and 8 Zn at 2.74 Å [cuboctahedron]", "Ir": "4 Mg at 2.69 Å and 8 Zn at 2.74 Å [cuboctahedron]", "Zn": "4 Zn at 2.69 Å, 4 Mg at 2.74 Å and 4 Ir at 2.74 Å [cuboctahedron]"}, "shortest_distances_of_other_pairs_Å": {"Mg–Mg": 3.8, "Ir–Ir": 3.8}, "lowest_mixture_of_other_formulas": [{"formula": "Mg2IrZn3", "space_group": "R-3m", "share_of_atoms": 0.462, "formation_energy_eV_per_atom": -0.386, "structure_is_from": "Alexandria"}, {"formula": "MgIrZn", "space_group": "Imma", "share_of_atoms": 0.288, "formation_energy_eV_per_atom": -0.384, "structure_is_by_analogy": true}, {"formula": "Ir4Zn9", "space_group": "I4/mmm", "share_of_atoms": 0.25, "formation_energy_eV_per_atom": -0.305, "structure_is_from": "our own calculations"}], "energy_above_that_mixture_meV_per_atom": 30}, "notes_on_the_results": {"notes": ["Another structure of this formula, one from the Materials Project in space group Fm-3m, lies 30 meV per atom above the crystal.", "The relaxed crystal is itself among the listed phases, one from Alexandria.", "No lower state came from starting with parallel or opposed spins."]}, "run_times": {"relaxation_and_ground_state": ["The learned potential PET-MAD, first guess at the structure, which DFT may not use (4 atoms): 10 s on 4 vCPUs (AMD EPYC).", "Our DFT code, r²SCAN single point, 8 runs: from 6 s (4 atoms, 600 k-points, light settings) to 18 s (8 atoms, 300 k-points, spin-polarised, light settings) on 4 vCPUs (Intel Xeon), summing to 80 s.", "Our DFT code, r²SCAN relaxation (4 atoms, 800 k-points, 7 steps): 13 s on 4 vCPUs (Intel Xeon).", "Our DFT code, r²SCAN relaxation (4 atoms, 3,888 k-points, 5 steps): 6 s on 16 vCPUs (AMD EPYC).", "Our DFT code, r²SCAN single point with band energies (4 atoms, 800 k-points, bands at 301 k-points): 16 s on 4 vCPUs (Intel Xeon).", "Our DFT code, r²SCAN single point with density of states (4 atoms, 15×15×15 k-mesh): 27 s on 4 vCPUs (Intel Xeon).", "Our DFT code, r²SCAN+SOC single point with density of states (4 atoms, 15×15×15 k-mesh): 9 s on 16 vCPUs (AMD EPYC).", "Together these used 14 vCPU-minutes."]}}